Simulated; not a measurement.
{"formula": "Ti4GeSi7", "space_group": "P-1", "property": "core-level shift in X-ray photoemission", "of": {"line": "Si 2p", "reference": "silicon, in space group 227"}, "method": {"name": "r²SCAN without spin–orbit coupling, with a core electron lifted to the Fermi level on one atom in a supercell of 48 atoms, and the valence electrons relaxed (ΔSCF). Our own script subtracts the reference crystal's result", "program": "VASP 6.6.1, with our DFT code and pydefect 0.10.1 for a charged supercell's images", "known_error": "In our tests on 43 lines of metals it missed the measured shifts by 0.3 eV on average, and Pd's and Pt's in intermetallics were about 0.6 too high."}, "notes": ["The reference is counted from its valence band's top, so the shift is higher than it would be from its Fermi level, by up to its gap. The reference's hole is corrected for its periodic images, and that is subtracted with it.", "The sites of Si are numbered as the structure lists them, and a value without a site is the mean over its atoms.", "A positive shift is a higher binding energy than the reference's. The initial-state part is from the level's depth in the ground state, and the screening part is positive where the hole is screened less well than in the reference. Satellites, vibrations and surfaces are left out.", "The level's depth is from the crystal's own cell, and the screening part from two runs of the supercell with the same settings, with the hole and without. There the hole's atom is a species of its own, and the others may have softer PAW files.", "The reference was calculated at its measured structure."], "structure": {"cell": {"a": 7.152, "b": 7.91, "c": 7.931, "alpha": 89.77, "beta": 63.2, "gamma": 63.12}, "sites": [["Ti", "2i", 0.0044, 0.2903, 0.4467], ["Ti", "2i", 0.2472, 0.7085, 0.0511], ["Ti", "2i", 0.2579, 0.29, 0.9482], ["Ti", "2i", 0.4922, 0.7085, 0.553], ["Ge", "2i", 0.0746, 0.3806, 0.7202], ["Si", "2i", 0.062, 0.9993, 0.6249], ["Si", "2i", 0.175, 0.6223, 0.7817], ["Si", "2i", 0.1875, -0.0003, 0.8752], ["Si", "2i", 0.3129, 0.9994, 0.1247], ["Si", "2i", 0.3279, 0.3776, 0.2205], ["Si", "2i", 0.4295, 0.6127, 0.2782], ["Si", "2i", 0.4366, 0.0002, 0.3748]], "relaxed_in": "r²SCAN", "starting_structure": "an ordered model of a disordered alloy, made by putting other elements into a structure from the Materials Project or the Crystallography Open Database and relaxing it with the learned potential PET-OMat"}, "values": {"binding_energy_from_the_fermi_level_eV": 99.22, "binding_energy_shift_eV": 0.43, "initial_state_part_eV": 0.81, "screening_part_eV": -0.37, "binding_energy_from_the_fermi_level_by_site_eV": {"Si1": 99.24, "Si2": 99.21, "Si3": 99.26, "Si4": 99.24, "Si5": 99.21, "Si6": 99.15, "Si7": 99.24}, "binding_energy_shift_by_site_eV": {"Si1": 0.45, "Si2": 0.42, "Si3": 0.47, "Si4": 0.45, "Si5": 0.42, "Si6": 0.36, "Si7": 0.45}, "initial_state_part_by_site_eV": {"Si1": 0.85, "Si2": 0.77, "Si3": 0.87, "Si4": 0.84, "Si5": 0.77, "Si6": 0.69, "Si7": 0.86}, "screening_part_by_site_eV": {"Si1": -0.4, "Si2": -0.35, "Si3": -0.4, "Si4": -0.39, "Si5": -0.35, "Si6": -0.33, "Si7": -0.41}, "counted_from": "the Fermi level", "reference_counted_from": "the valence band's top"}, "ground_state": {"method": "r²SCAN", "program": "our DFT code", "energy_above_hull_meV_per_atom": 21, "magnetic_order": "none"}, "run_times": {"this_property": ["Our DFT code, r²SCAN DFPT permittivity and Born charges with their ground state (2 atoms, 9×9×9 k-mesh, further k-points of its own for the field's response): 3 s on 4 vCPUs (AMD EPYC).", "pydefect, image-charge correction: 2 s on 4 vCPUs (AMD EPYC).", "Its runs, timed or not, include those on its reference."]}}